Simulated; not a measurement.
{"formula": "Ba6TeSe5", "space_group": "C2/m", "property": "band gap under pressure", "method": {"name": "r²SCAN+rVV10, from cells of slightly less and more volume with the shape and atoms relaxed, at 0 K", "program": "dft", "known_error": "In our tests of r²SCAN on nine mostly stiff crystals without moments, the gap's dE/d ln V was on average 1.0 eV from the measured one and its dE/dP 7 meV per GPa, though a soft crystal's error per GPa can be many times that."}, "notes": ["The slopes leave out spin–orbit coupling, which can change them.", "The remaining notes are on the crystal's structure and ground state.", "The gap in r²SCAN+rVV10 is typically 20 to 30% too narrow, by our tests.", "With spin–orbit coupling a gap in r²SCAN+rVV10 is usually too narrow, so it needn't be nearer the real one than the gap without."], "structure": {"cell": {"a": 8.182, "b": 14.168, "c": 8.178, "beta": 109.5}, "sites": [["Ba", "4i", 0.2577, 0, 0.7442], ["Ba", "8j", 0.2435, 0.3284, 0.7458], ["Te", "2a", 0, 0, 0], ["Se", "2d", 0, 0.5, 0.5], ["Se", "4g", 0, 0.3331, 0], ["Se", "4h", 0, 0.1647, 0.5]], "relaxed_in": "r²SCAN+rVV10", "starting_structure": "a calculated one from the Alexandria database"}, "values": {"gap_slope_with_pressure_meV_per_GPa": -45.3, "gap_slope_with_log_volume_eV": 1.76, "least_direct_gap_slope_with_log_volume_eV": 2.0, "hydrostatic_bulk_modulus_GPa": 38.9}, "ground_state": {"method": "r²SCAN+rVV10", "program": "dft", "energy_above_hull_meV_per_atom": 11, "band_gap_eV": 2.18, "band_gap_with_spin_orbit_eV": 2.02, "magnetic_order": "none"}, "notes_on_the_results": {"notes": ["With 2% less and more volume (steps of 0.02 in ln V), and the shape and atoms relaxed, the pressure changes by +0.81 and −0.74 GPa, which is a bulk modulus of 38.9 GPa. Each 1% of volume changes a by 0.33%, b by 0.34% and c by 0.33%, and the angles too.", "The r²SCAN+rVV10 gap changes by −36 meV when squeezed and by +34 meV when stretched, so dE/d ln V is 1.76 eV and dE/dP is −45.3 meV per GPa.", "The least direct gap changes by −42 meV when squeezed and by +38 meV when stretched, so its dE/d ln V is 2.00 eV and its dE/dP is −51.4 meV per GPa."]}, "run_times": {"this_property": ["r²SCAN+rVV10 relaxation in a fixed cell, 7 runs (12 atoms, 100 k-points): from 12 s (1 step) to 24 s (3 steps) on 16 vCPUs (AMD EPYC), summing to 1.9 min.", "r²SCAN+rVV10 single point with band energies, 3 runs (12 atoms, 3×3×3 k-mesh, bands at 31 k-points): 9 to 11 s each on 16 vCPUs (AMD EPYC), summing to 30 s.", "Together these used 39 vCPU-minutes."]}}